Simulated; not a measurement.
{"formula": "V2Ru2Ge", "space_group": "R-3m", "property": "optical response and colour of a metal", "method": {"name": "r²SCAN", "program": "dft", "known_error": "In our tests on 21 metals, its reflectance near 633 nm missed the measured one by 4 percentage points in the median, but by 19 to 28 in copper, TiN and AuAl₂, and in an earlier test by 38 in VN."}, "notes": ["The spectrum is that of independent particles, without local fields or spin–orbit coupling. The free electrons' damping isn't calculated, but taken as 0.1 eV. The transitions between bands are smeared by 0.1 eV, and their lifetimes, which would smooth peaks and dips, are left out.", "A reflectance is a flat surface's at normal incidence, and the colour is that of its mirror reflection in daylight. They and ε are means over polarisations. The film is free-standing and has that mean ε, and the sunlight is AM1.5G. The sphere is far smaller than the wavelength, and a value for a range is a mean over photon energy.", "The lowest plasmon is taken as the first energy at which ε₁ rises through zero with an ε₂ under 2, or under 5 if that zero is sharp. The strongest peak of energy loss can lie far higher. Over 8 eV ε₁ often grazes zero, so the plasmon can be many eV wide, and another zero could have counted. Its energy hasn't been tested against measurement."], "values": {"unscreened_plasma_energy_of_free_electrons_eV": 4.09, "polarisation_of_plasmon_and_onset": "none, as they are those of the mean ε", "lowest_plasmon_eV": 20.01, "interband_onset_eV": null, "reflectance_percent": {"450 nm": 63, "550 nm": 58, "633 nm": 56, "650 nm": 56}, "permittivity_at_633_nm": {"ε1": 18, "ε2": 32}, "interband_ε2": {"0.5 eV": 47, "0.75 eV": 26, "1 eV": 25, "1.25 eV": 27, "1.5 eV": 21, "2 eV": 31, "3 eV": 31, "5 eV": 13}, "colour_CIELAB": {"L*": 81, "a*": -1, "b*": -4, "C*": 4}, "sunlight_absorbed_by_an_opaque_piece_percent": 43, "daylight_through_a_10_nm_film_percent": 11, "width_of_hyperbolic_range_eV": 0.0, "absorption_of_a_small_sphere_in_water_um2_per_um3": {"400 to 700 nm": 6.4, "700 to 1350 nm": 3.6}, "mean_interband_ε2_from_800_to_2500_nm": 26}, "structure": {"cell": {"a": 4.165, "c": 13.235}, "sites": [["V", "6c", 0, 0, 0.2013], ["Ru", "6c", 0, 0, 0.3987], ["Ge", "3a", 0, 0, 0]], "relaxed_in": "r²SCAN", "starting_structure": "a calculated one from the Alexandria database"}, "ground_state": {"method": "r²SCAN", "program": "dft", "energy_above_hull_meV_per_atom": 6, "magnetic_order": "none"}, "notes_on_the_results": {"notes": ["The free electrons' plasma energy is 4.09 eV (4.1 across c and 4.2 along c). The mean ε₁ first rises through zero at 0.81 eV, but with an ε₂ of 27 that is too damped to count as a plasmon. The lowest zero that is sharp, or has little loss, is the plasmon at 20.01 eV.", "Up to 8 eV, the mean ε₂ of the transitions between bands has a local peak of 39 at 2.5 eV. It is already over 1 at 0.3 eV, the lowest energy that is looked at, so no onset is given. A clear window, in which it stays under 1 just above the plasmon, is looked for only where the plasmon lies under 5 eV.", "At 633 nm, by axis, ε is 17 + 39i across c and 20 + 19i along c. Depending on the polarisation, it reflects 60% across c and 49% along c, a contrast of 11 points.", "Between 0.5 and 5 eV, a small sphere of it in water absorbs with its most prominent peak at 1.41 eV, where its cross-section for each volume is 4.3 μm² per μm³ and ε is 6.2 + 21i for the polarisation that absorbs most. By 5 eV that cross-section has risen further, to 41. The sphere's plasmon needs ε₁ near −3.5 and a small ε₂.", "From 7.78 eV to 8 eV, the highest that is looked at, ε₁ is negative for one polarisation and positive for another, and that is the widest of several such stretches. But to count as hyperbolic it has to be larger in size than ε₂ in both, and no such range is 0.05 eV wide. Within that stretch it comes nearest at 7.99 eV, where ε is −2.9 + 4.7i across c and 0.19 + 4.8i along c."]}, "run_times": {"this_property": ["r²SCAN single point with independent-particle optics (5 atoms, 1,024 k-points, 42 empty bands): 11 min on 4 vCPUs (AMD EPYC)."]}}